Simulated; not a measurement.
{"formula": "Zn2SeS", "space_group": "P3m1", "property": "point defect", "of": {"defect": "interstitial H"}, "method": {"name": "DD-RSH-CAM supercell at one k-point, with the atoms held where r²SCAN left them after a search in PBEsol, and corrected for its size", "program": "VASP 6.6.1, with our DFT code for the band gap and the permittivities, and pydefect 0.10.1 for the correction", "known_error": "Hydrogen's levels were 0.13 eV from measured ones on average in eight semiconductors."}, "notes": ["Charges from +1 to −1 were calculated, in a supercell of 48 atoms whose images lie 10.1 Å apart. There, at one mean-value k-point, away from Γ, VASP relaxed eleven defect structures with PBEsol, and then, with r²SCAN, the best at each charge that the defect held. A relaxation stops, often at its first step in the second functional, once it is predicted to gain under 4 meV more in the first or 8 meV in the second, and that gain is counted. One that runs out of steps may have up to 50 meV left. The size correction (after Kumagai and Oba) uses a static permittivity of 8.7 to 9.2 by axis.", "VASP then ran DD-RSH-CAM on four of the defect's structures and on the perfect cell, with the atoms held. Those are the states that were stable in r²SCAN or might become so, and the hybrid hasn't tested any other charge. The valence-band top is the perfect cell's highest level, moved by r²SCAN's step from its k-point to the true top, and the gap of 3.3 eV is DD-RSH-CAM's by our DFT code. DD-RSH-CAM's share of exact exchange falls from 100% at short range to 17% at long range, which is the inverse of the crystal's electronic permittivity, and is half way between at 0.4 Å.", "Only its likeliest places were calculated, so a lower one may have been missed. Only the nearest neighbours are listed, so longer bonds may be left out.", "The remaining notes are on the crystal's structure and ground state.", "The gap in r²SCAN is typically 20 to 30% too narrow, by our tests."], "caution": "The crystal's structure or ground state is in some doubt; see the notes after the results.", "structure": {"cell": {"a": 3.903, "c": 6.411}, "sites": [["Zn", "1a", 0, 0, 0], ["Zn", "1b", "1/3", "2/3", 0.4775], ["Se", "1a", 0, 0, 0.6166], ["S", "1b", "1/3", "2/3", 0.1136]], "relaxed_in": "r²SCAN", "starting_structure": "a calculated one from the Open Quantum Materials Database"}, "values": {"host_band_gap_eV": 3.28, "stable_charges": [1, -1], "transition_levels": [{"charges": "+1/-1", "above_valence_band_eV": 2.17, "below_conduction_band_eV": 1.11}]}, "ground_state": {"method": "r²SCAN", "program": "our DFT code", "energy_above_hull_meV_per_atom": 16, "magnetic_order": "none"}, "notes_on_the_results": {"notes": ["As the Fermi level rises through the gap, the defect's charge goes from +1 to −1. (+1/−1) lies 2.17 eV above the valence-band top and 1.11 eV below the conduction-band bottom. It takes more than one electron at once (negative U), and there the charge 0 lies 0.57 eV higher.", "Counting from the valence-band top, the study from r²SCAN's energies, in HSE06's gap of 2.7 eV, has (+1/−1) at 1.65 eV. That puts (+1/−1) 1.01 eV below HSE06's conduction-band bottom.", "At a charge of +1, it has 1 S at 1.35 Å, and one Zn atom has moved 0.9 Å away from it. At a charge of −1, it has 2 Zn at 1.71 Å.", "The remaining notes are on the crystal's structure and ground state.", "Another structure of this formula, one from the Materials Project in space group P-4m2, lies 6 meV per atom below the crystal."]}, "run_times": {"this_property": ["Our DFT code, r²SCAN DFPT permittivity and Born charges with their ground state (4 atoms, 240 k-points, further k-points of its own for the field's response): 21 s on 4 vCPUs (AMD EPYC).", "Our DFT code, RPA@r²SCAN dielectric matrix at one q-point with its ground state (4 atoms, 9 k-points, 759 empty bands, 150 eV screening cutoff): 16 s on 4 vCPUs (AMD EPYC).", "Our DFT code, DD-RSH-CAM single point (4 atoms, 144 k-points): 18 s on 16 vCPUs (AMD EPYC).", "Our DFT code, r²SCAN single point (4 atoms, 144 k-points): 4 s on 4 vCPUs (AMD EPYC).", "Our DFT code, HSE06 single point (4 atoms, 144 k-points): 11 s on 16 vCPUs (AMD EPYC).", "Our DFT code, r²SCAN single point with band energies (4 atoms, 288 k-points, bands at 4 k-points): 7 s on 4 vCPUs (AMD EPYC).", "Our DFT code, r²SCAN DFPT Γ-point phonons, permittivity and Born charges with their ground state (4 atoms, 240 k-points, further k-points of its own for the field's response): 36 s on 4 vCPUs (AMD EPYC).", "pydefect, finite-size charge corrections, 17 runs: 2 to 3 s each on 4 vCPUs (AMD EPYC), summing to 47 s.", "Its runs, timed or not, include those on the perfect crystal, and the semilocal search for the defect's structures."]}}